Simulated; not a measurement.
{"formula": "BiPO4", "space_group": "P2_1/c", "property": "band gap", "method": {"name": "HSE06, without phonons or spin–orbit coupling, but for the values that name the coupling", "program": "dft", "known_error": "In our tests on 56 compounds of Tl, Pb or Bi, HSE06 without spin–orbit coupling missed the measured gap by 0.5 eV on average, and was usually too wide."}, "notes": ["HSE06's band edges were sought on its k-mesh, at points where the ground state's bands lie at or near their edges, and where its own levels pointed to a narrower gap. So a place that symmetry doesn't fix is usually taken from those bands, and is only rough.", "The change that spin–orbit coupling makes to the gap is from HSE06 made self-consistent with it.", "In our tests on 16 gaps under 4 eV, HSE06 with the coupling was 0.2 eV narrower than measured on average, and it can be 1 eV narrower in an ionic crystal.", "Coordinates of k are in the reciprocal axes of the conventional cell."], "structure": {"cell": {"a": 6.486, "b": 6.966, "c": 8.172, "beta": 126.43}, "sites": [["Bi", "4e", 0.1979, 0.1429, 0.2858], ["P", "4e", 0.315, 0.6623, 0.2018], ["O", "4e", 0.1418, 0.6577, 0.6233], ["O", "4e", 0.1814, 0.5067, 0.2393], ["O", "4e", 0.3542, 0.6014, 0.0376], ["O", "4e", 0.4072, 0.2042, 0.1155]], "relaxed_in": "r²SCAN", "starting_structure": "a calculated one from the Materials Project"}, "values": {"band_gap_eV": 5.33, "gap_type": "indirect", "valence_top_at": "zone-boundary point k = (0.5, 0, 0)", "conduction_bottom_at": "near k = (0.5, 0.33, 0)", "least_direct_gap_eV": 5.42, "least_direct_gap_at": "near k = (0.5, 0.28, 0)", "band_gap_with_spin_orbit_eV": 4.62, "least_direct_gap_with_spin_orbit_eV": 4.71}, "measured": ["The measured optical gap is 3.8 eV, from a Tauc plot for an indirect gap, at an unstated temperature, by diffuse reflectance, on a powder, taken here to be of the form with space group P2_1/c (Pan et al., Catalysis Science & Technology, 2011).", "A measured optical gap includes the effect of vibrations, which usually narrow it, by as much as 1 eV in the widest gaps. The exciton's binding lowers it too, and only some calculations include that. It can lie above a calculated one where the gap is indirect or forbidden, or where it is read from a Tauc plot, which depends on the kind of transition that is assumed.", "Measured: band gap 3.87 eV (powder, diffuse reflectance)."], "ground_state": {"method": "r²SCAN", "program": "dft", "energy_above_hull_meV_per_atom": 0, "band_gap_eV": 4.44, "band_gap_with_spin_orbit_eV": 3.74, "magnetic_order": "none"}, "run_times": {"this_property": ["HSE06 single point with band energies, 2 runs (24 atoms): 19 s (12 k-points, bands at 3 k-points) and 40 s (3×3×3 k-mesh, bands at 10 k-points) on 16 vCPUs.", "HSE06+SOC single point with band energies (24 atoms, 12 k-points, bands at 3 k-points): 80 s on 32 vCPUs (AMD EPYC).", "Together these used 58 vCPU-minutes."]}}